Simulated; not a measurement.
{"material": "amorphous Al₅₉Sr₃₁Si₁₀ oxide", "nominal_atomic_percent": {"Al": 24.63, "O": 58.25, "Si": 4.18, "Sr": 12.94}, "how_its_cells_were_made": "The learned potential PET-MAD-S 1.6 cooled 6 melts of about 97 atoms (starting temperature 3600 to 4000 K) at 79 to 87 K/ps, with its pressure corrected to DFT's, to 45% of their starting temperature, and then to 300 K in a few ps. VASP, in r²SCAN+rVV10 without spin, then relaxed each glass's atoms and volume at 0 K. Springs kept the hot anions from pairing. So fast a quench leaves more disorder than a real glass has, and the composition may really crystallise or unmix.", "cell": "Number 3 of 6. One cell's values scatter about the glass's.", "atoms_in_the_cell": {"Al": 24, "O": 56, "Si": 4, "Sr": 12}, "structure": {"method": "A learned potential's quench, last relaxed in r²SCAN+rVV10 by our DFT code.", "cubic_cell_side_angstrom": 11.067, "positions_angstrom": {"Al": [[8.6, 6.84, 6.84], [7.2, 8.32, 5.01], [6.8, 2.08, 6.04], [8.0, 4.07, 8.11], [2.49, 10.45, 2.71], [7.07, 4.92, 0.25], [6.43, 5.06, 5.34], [3.49, 2.09, 6.27], [9.83, 8.21, 1.12], [3.86, 4.94, 5.14], [6.0, 2.18, 0.03], [3.72, 2.73, 9.3], [2.09, 2.04, 4.07], [2.44, 5.41, 9.03], [6.84, 1.3, 8.86], [6.32, 9.15, 8.0], [6.74, 8.17, 0.16], [2.25, 7.1, 3.63], [10.6, 5.18, 8.32], [2.96, 8.49, 8.0], [3.26, 1.37, 1.09], [10.84, 1.54, 2.78], [0.68, 10.97, 0.27], [5.67, 10.09, 2.71]], "O": [[9.38, 2.74, 2.54], [1.19, 4.76, 8.06], [1.23, 0.41, 3.26], [8.41, 9.57, 4.72], [5.82, 9.01, 4.13], [2.9, 2.2, 7.9], [0.03, 4.63, 1.48], [11.02, 9.51, 0.96], [9.49, 7.15, 5.36], [7.17, 3.48, 5.06], [5.03, 4.93, 6.46], [9.69, 3.82, 7.66], [2.76, 2.25, 10.72], [7.35, 2.47, 7.67], [3.28, 6.56, 4.89], [7.27, 4.58, 9.6], [1.74, 9.02, 6.82], [2.56, 0.92, 5.38], [7.35, 8.2, 6.87], [8.5, 4.91, 1.21], [11.03, 1.3, 1.03], [10.73, 7.0, 0.22], [7.6, 5.38, 6.96], [8.03, 1.03, 5.33], [2.46, 9.15, 9.57], [0.57, 6.86, 3.98], [2.43, 10.82, 0.92], [2.98, 6.55, 2.14], [9.68, 0.26, 3.4], [5.26, 1.91, 9.46], [4.14, 10.86, 3.09], [6.73, 10.79, 8.27], [3.03, 2.36, 2.51], [1.69, 5.61, 10.69], [5.16, 1.59, 5.92], [3.83, 4.45, 9.53], [5.66, 9.15, 1.22], [9.62, 5.14, 3.6], [0.46, 2.66, 3.98], [9.87, 6.76, 8.05], [5.92, 3.68, 0.87], [4.6, 9.1, 7.58], [5.0, 1.07, 0.92], [3.17, 6.83, 8.44], [6.32, 6.49, 0.5], [6.96, 6.62, 4.67], [7.5, 1.5, 10.48], [9.54, 7.72, 2.77], [2.22, 8.88, 3.37], [0.14, 0.07, 9.7], [3.01, 3.39, 5.11], [8.35, 8.79, 0.42], [5.13, 4.74, 3.88], [10.42, 4.64, 10.01], [7.08, 0.13, 2.96], [6.22, 8.4, 9.57]], "Si": [[8.26, 11.06, 4.12], [10.05, 6.69, 3.9], [0.11, 5.46, 0.08], [9.61, 4.28, 2.16]], "Sr": [[0.1, 9.02, 8.66], [3.78, 9.92, 5.44], [2.01, 8.0, 0.54], [5.49, 2.44, 3.29], [0.55, 2.37, 9.22], [4.49, 10.32, 10.14], [5.49, 6.07, 8.53], [0.12, 9.49, 4.65], [5.36, 6.86, 2.83], [3.32, 4.46, 1.13], [9.63, 3.25, 5.22], [8.78, 0.19, 0.9]]}}, "density": {"method": "The volume that VASP's r²SCAN+rVV10 gave after the learned potential's quench.", "known_error": "It was 4% from the measured density (root mean square) in 45 oxide glasses and dense films.", "g_per_cm3": 3.32}, "thermal_conductivity": {"method": "Calculated by the harmonic theory of Allen and Feldman, in r²SCAN+rVV10 without spin, by our plane-wave PAW DFT code. That relaxed the cell's atoms again at its volume, to 0.003 eV/Å, and found its force constants by perturbation theory, at 500 eV and Γ. They were interpolated to 4×4×4 wavevectors, with the long-ranged forces of the Born charges. A mode's diffusivity sums its couplings to the others by the heat flux, and we gave that sum's delta function a Gaussian's standard deviation of 1.3 meV, which is four spacings of the lower half of the modes. The modes have Bose–Einstein statistics, and the structure is frozen at every temperature. Anharmonicity, the long free paths of sound waves, any electrons' heat and a film's interfaces are left out.", "known_error": "It usually reads low, and it failed its check on films. For about 55 bulk oxide glasses at room temperature, it gave a median 0.8 of the measured value, and 0.65 to 1.1 for eight in ten. About a quarter of those were measured as diffusivities, which we multiplied by our own heat capacities. For 19 oxide and nitride films the median was 0.8 too, but that range was 0.5 to 1.6, and it predicted the changes between one laboratory's films no better than assuming none. In–Zn and In–Ga–Zn oxides read 0.45 to 0.75, and no oxide of Hf or Zr could be checked. Other temperatures are nearly unchecked, and the cold values can be much lower still, as Si₃N₄'s was at 100 K.", "at_300_k_w_per_m_k": 0.844, "along_x_y_and_z_at_300_k_w_per_m_k": [0.779, 0.936, 0.818], "by_temperature_w_per_m_k": {"100 K": 0.406, "150 K": 0.577, "200 K": 0.697, "250 K": 0.783, "300 K": 0.844, "400 K": 0.923, "500 K": 0.968, "600 K": 0.996}}, "dielectric_response": {"method": "Perturbation theory in r²SCAN+rVV10 by our DFT code, on a shifted 2×2×2 mesh, with the ions' part from the harmonic modes at Γ. One soft mode can dominate that part in a cell.", "known_error": "These weren't themselves checked against measurements. In 356 oxide cells both constants were a median 2% above those of a method in VASP, whose static constant erred by about 25% against measured oxides. That one was 1.6 to 1.8 times too high for five of nine films with much La or Zr, and only 0.4 to 0.6 of the four highest measured constants, those of Nb₂O₅, SrTa₂O₆, LaLuO₃ and a bismuth borate.", "electronic_dielectric_constant": 2.68, "static_dielectric_constant": 9.21, "mean_born_charges_e": {"Al": 2.54, "O": -1.82, "Si": 3.09, "Sr": 2.39}}, "run_times": ["r²SCAN+rVV10 relaxation, perturbation theory with a field and Allen–Feldman sums in our DFT code (96 atoms): 387 s on 16 vCPUs (AMD EPYC)."]}